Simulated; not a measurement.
{"formula": "SiB6", "space_group": "Pm-3m", "property": "relaxed structure and ground state", "method": {"name": "vdW-DF3-opt2", "program": "VASP 6.6.1", "in_general": "The crystal is relaxed with density functional theory in VASP, a plane-wave PAW code, using vdW-DF3-opt2, a nonlocal van der Waals functional, with spin. DFT starts from a learned potential's guess (PET-MAD or PET-OMat) where that lies near the starting structure, and from the starting structure too where the guess goes far. A few collinear magnetic orders are tried wherever a moment survives, and the relaxation keeps the starting symmetry unless such an order lowers it. All this is at 0 K, for perfectly ordered crystals, without zero-point energy, spin–orbit coupling or a Hubbard U. VASP gives the energies, forces and stresses, and our own optimiser moves the atoms and the cell, with the stress corrected for the finite cutoff."}, "caution": "Some of these results are doubtful; see the notes after them.", "values": {"volume_Å3_per_atom": 10.02, "density_g_per_cm3": 2.2, "formation_energy_eV_per_atom": 0.446, "band_gap_eV": 0.0, "magnetic_order": "none"}, "structure": {"cell": {"a": 4.125}, "sites": [["Si", "1a", 0, 0, 0], ["B", "6f", 0.1998, 0.5, 0.5]], "relaxed_in": "vdW-DF3-opt2", "starting_structure": "a calculated one from the Materials Project", "before_relaxation": {"space_group": "Pm-3m", "cell": {"a": 4.134}, "sites": [["Si", "1a", 0, 0, 0], ["B", "6f", 0.2, 0.5, 0.5]]}}, "notes_on_the_results": {"notes": ["Relaxed SiB₆: space group Pm-3m, 7 atoms in the primitive cell, 10.02 Å³ per atom, 2.20 g/cm³", "Neighbours: Si has 24 B at 3.03 Å. B has 5 B (1 at 1.65 and 4 at 1.75 Å).", "Formation energy: 0.446 eV per atom, from Si (space group Fd-3m) and α-rhombohedral B (space group R-3m).", "Magnetism: no moments survive from a start with parallel spins.", "Band gap (vdW-DF3-opt2): none, or under 0.05 eV, as the valence and conduction bands touch or nearly do. They are at most 0.04 eV apart, and the search goes no further. The density of states at the Fermi level, averaged over about 0.1 eV, is 0.02 per eV per atom."], "on_the_method": {"caveats": ["This cubic structure comes from an early report, and calculations find it mechanically unstable. Real SiB₆ is a far larger, disordered orthorhombic crystal."]}}, "run_times": {"this_calculation": ["The learned potential PET-MAD, first guess at the structure, which DFT may not use (7 atoms): 17 s on 4 vCPUs (AMD EPYC).", "VASP, vdW-DF3-opt2 single point (7 atoms, 5×5×5 k-mesh, spin-polarised, light settings): 14 s on 16 vCPUs (Intel Xeon).", "The learned potential PET-OMat, finite-difference Hessian to precondition DFT's relaxation, 3 runs (7 atoms): 10 to 13 s each on 4 vCPUs (AMD EPYC), summing to 34 s.", "VASP, vdW-DF3-opt2 relaxation, 3 runs (7 atoms, 3 steps): from 20 s (128 k-points) to 39 s (686 k-points) on 16 vCPUs, summing to 92 s.", "VASP, vdW-DF3-opt2 single point with band energies (7 atoms, 686 k-points, bands at 302 k-points): 52 s on 16 vCPUs (AMD EPYC).", "Together these used 46 vCPU-minutes."]}}